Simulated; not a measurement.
{"formula": "Cu3Ga2(SeO3)6", "space_group": "P2_1/c", "property": "vacancy", "of": {"defect": "Se vacancy", "site": ["Se", "4e", 0.1069, 0.6885, 0.1877], "ends_as": "another defect, in which one O atom has moved into the empty site", "charge": 0}, "method": {"name": "r²SCAN supercell, relaxed in a fixed cell", "program": "dft", "known_error": "In 25 pure metals the vacancy's energy was 0.3 eV from the measured one on average and up to 1.1 eV off, and five vacancies other than O's in compounds with a gap were 0.2 to 1.1 eV too low; no alloy or metallic compound was checked, and of magnetic compounds only two oxides, whose O vacancies were 0.3 and 0.9 eV too high."}, "notes": ["It is in an antiferromagnetic supercell of 116 atoms that repeats every 11.2 Å.", "In the compound the chemical potential of Se is at most its element's, and wherever it is lower, the vacancy costs less by as much.", "Only the neutral defect was calculated, though in a crystal with a gap a charged one may cost less.", "An element's sites are numbered in the order in which the structure lists them.", "The remaining notes are on the crystal's structure and ground state.", "r²SCAN can choose the wrong magnetic order, or give one to a crystal that really has none."], "caution": "Some of these results are doubtful; see the notes after them.", "values": {"formation_energy_with_its_atom_put_in_its_element_eV": 4.73, "the_same_with_no_atom_moved_eV": 7.6, "element_as": "trigonal Se (space group P3_121)", "change_of_net_moment_muB": 0.0}, "structure": {"cell": {"a": 12.279, "b": 8.19, "c": 7.605, "beta": 95.84}, "sites": [["Cu", "2a", 0, 0, 0], ["Cu", "4e", 0.1206, 0.1243, 0.3681], ["Ga", "4e", 0.3254, 0.5064, 0.1342], ["Se", "4e", 0.1069, 0.6885, 0.1877], ["Se", "4e", 0.2866, 0.0972, 0.0517], ["Se", "4e", 0.4561, 0.698, 0.862], ["O", "4e", -0.0009, 0.7335, 0.5427], ["O", "4e", 0.017, 0.5362, 0.2451], ["O", "4e", 0.1781, 0.0323, 0.154], ["O", "4e", 0.177, 0.594, 0.0364], ["O", "4e", 0.2465, 0.0171, 0.8496], ["O", "4e", 0.2498, 0.1985, 0.5126], ["O", "4e", 0.3673, 0.7331, 0.1913], ["O", "4e", 0.3869, 0.526, 0.9116], ["O", "4e", 0.4463, 0.1107, 0.756]], "relaxed_in": "r²SCAN", "starting_structure": "a measured one from the Crystallography Open Database"}, "ground_state": {"method": "r²SCAN", "program": "dft", "energy_above_hull_meV_per_atom": 0, "magnetic_order": "antiferromagnetic"}, "notes_on_the_results": {"notes": ["Those differ slightly, which adds to the error of any difference between the runs, and can by itself fail a check.", "Of the sites that DFT relaxed, the cheapest is Se1.", "Relaxing moves the nearest atoms: 3 O by between 1.27 Å inwards and 0.03 Å outwards. That counts only the distance from the site, and the whole move is up to 1.75 Å. One O atom has left its own site and ends in the empty one. The distances that shorten by 0.4 Å or more, to under 3.6 Å, are 2 O–O from 2.65 to 1.44 Å, 1 Cu–O from 3.81 to 2.50 Å, 1 Cu–O from 3.97 to 2.93 Å, 1 Cu–O from 4.39 to 3.05 Å, 2 O–O from 4.74 to 3.22 Å, 1 O–O from 3.70 to 3.21 Å and 1 more, which may include new bonds.", "The crystal's gap in r²SCAN is 1.22 eV, and the vacancy leaves 2.0 electrons in it, about 0.5 eV above the valence band.", "A learned potential (PET-OMat) gave DFT its first guesses. It also pushed the atoms around this vacancy to look for other minima, and the lowest that it reached in that way led DFT to a higher form. 18 further starting structures for DFT had a new bond between two of the vacancy's anions, or one anion moved into the empty site. One of the second kind gave the lowest form. Also relaxed: Se1 from a pushed guess, 0.09 eV higher (its largest move is O's 1.70 Å, its shortest new contact is O–O at 1.39 Å and its highest filled level lies about 0.3 eV above the valence band); Se2 from a starting structure with an anion in the empty site, 0.09 eV higher (its largest move is O's 1.92 Å, its shortest new contact is O–O at 1.36 Å and its highest filled level lies about 0.6 eV above the valence band); Se2 from a starting structure with bonded anions, 0.27 eV higher (its largest move is O's 1.04 Å, its shortest new contact is O–O at 1.21 Å and its highest filled level lies about 0.7 eV above the valence band); Se3 from a pushed guess, 0.32 eV higher; Se2 from a pushed guess, 0.34 eV higher; Se1 from a starting structure with bonded anions, 0.42 eV higher; Se1 from a starting structure with bonded anions, 0.46 eV higher; Se3 from its first guess, 0.47 eV higher; Se1 from a starting structure with an anion in the empty site, 0.47 eV higher; Se2 from a starting structure with an anion in the empty site, 0.50 eV higher; Se2 from its first guess, 0.54 eV higher; Se1 from a starting structure with bonded anions, 0.55 eV higher; and 10 more.", "The remaining notes are on the crystal's structure and ground state.", "Without a U, the gap in r²SCAN of a compound with moments on an open d shell can be several times too narrow."]}, "run_times": {"this_property": ["The learned potential PET-OMat, relaxations of a supercell with a vacancy (115 atoms, 3 defect positions): 6.7 min on 16 vCPUs (AMD EPYC).", "r²SCAN relaxation in a fixed cell, 27 runs (4 k-points, spin-polarised): from 66 s (116 atoms, 6 steps) to 14 min (115 atoms, 30 steps) on 16 vCPUs, summing to 2.7 h.", "r²SCAN single point, 20 runs (spin-polarised): from 42 s (58 atoms, 8 k-points) to 5.4 min (115 atoms, 12 k-points) on 16 vCPUs, summing to 44 min.", "r²SCAN relaxation in a fixed cell, 2 runs (115 atoms, 4 k-points, spin-polarised): 40 min (9 steps) and 62 min (13 steps) on 16 vCPUs (Intel Xeon).", "r²SCAN single point, with its SCF unconverged (115 atoms, 4 k-points, spin-polarised): 13 min on 16 vCPUs (Intel Xeon).", "r²SCAN single point (115 atoms, 4 k-points, spin-polarised): 37 min on 32 vCPUs (Intel Xeon).", "Together these used 107 vCPU-hours.", "Its runs, timed or not, include those on the perfect crystal, but not any shared ones behind its element's energy."]}}